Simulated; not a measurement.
{"conductor": "NiAl (CsCl type)", "grain_boundary": "asymmetric 52.2° boundary (3 -4 0)/(2 -11 10) (Σ75)", "guest": "Ni in place of Al", "series": ["Ni in place of Al at the asymmetric 52.2° boundary (3 -4 0)/(2 -11 10) (Σ75) of NiAl (CsCl type)", "3.25 guests per nm² at the asymmetric 52.2° boundary (3 -4 0)/(2 -11 10) (Σ75) of NiAl (CsCl type)"], "method_of_the_energies": "Plane-wave PAW DFT in our DFT code, at 0 K, without vibrations or spin–orbit coupling. The periodic cell has 306 atoms, and two boundaries about 15 Å apart, which an inversion makes alike. r²SCAN relaxed its atoms (to 0.015 eV/Å, on a coarser mesh, and without the program's test for saddles) and its third vector. The energies are single points on a mesh of 18 k-points in the whole zone, in a single layer along the normal, with a Gaussian smearing of 0.15 eV extrapolated to none, and with the search for lower electronic states on. Those in PBEsol and RPBE are on r²SCAN's structures, scaled evenly to each method's own bulk volume. The plane waves fade out smoothly around 480 eV in r²SCAN, 450 eV in PBEsol and 450 eV in RPBE. The segregation energy is the mean cost of moving a guest to the boundary from the perfect crystal, so a negative one favours the boundary. In the perfect crystal the guest is the same antisite, which needn't be the way in which the crystal takes up that excess. That cell is fixed, and has 144 sites and 84 k-points. Any of the host's formula units that are gained or lost count at the bulk's energy. The clean boundary has the same cutoffs and k-points.", "method_of_the_resistance": "Landauer transmission at zero bias between two semi-infinite perfect crystals, from plane-wave PAW DFT in our DFT code, in r²SCAN, PBEsol and LAK (the meta-GGA of Lebeda, Aschebrock and Kümmel), all on one structure. The junction's potential comes from a slab of 468 atoms, with about 15 Å or more of each crystal, k-points that span 38 Å or more, a Gaussian smearing of 0.1 eV and no search for lower electronic states. Each crystal's potential comes from a bulk run of its own. The plane waves fade out smoothly around 480 eV in r²SCAN, 360 eV in PBEsol and 570 eV in LAK. The conductance per area, G, is averaged over the electrons' energies at 300 K, with the atoms at rest, and is summed over 50 inequivalent k-points in r²SCAN, on a fixed mesh of 12×8. With G₁ and G₂ the perfect crystals' ballistic conductances, the specific resistance is 1/G − (1/G₁ + 1/G₂)/2, a formula that takes the arriving electrons' directions to be randomised. 1 fΩ m² is 10⁻¹⁵ Ω m². The junction is one boundary of the periodic cell, cut midway to the next on each side, and not relaxed again. The program's second, refined self-consistent run was left out.", "structure_found_by": "The clean boundary is the lowest that r²SCAN relaxed after a search on learned potentials. Each of its repeats was given 4 guests. 4 independent searches, and one more from their best, made 13,114 trials on the learned NEP89 and PET-MAD-XS, many with annealing, that varied the guests' places and the host's atoms. The learned PET-MAD ranked the best, and another learned potential annealed the lowest again. r²SCAN relaxed 18 candidates, and this is the lowest that ended soundly, as the relaxation's mesh ranked them. No larger repeat was tried, and the search kept the boundary to a layer about 10 Å thick. The host could rebuild, so the added resistance includes any change of the host's own form, and the segregation energy any gain that the clean boundary's search had missed. A guest here is one more Ni atom and one Al atom fewer, on no fixed site.", "tests": "For three lone O and C atoms at such boundaries in Ru and Cu, finer meshes at the boundary changed the segregation energy by at most 0.025 eV (2.5%). A finer sum over k-points, with 15 Å of each crystal in place of 11, changed the added resistance by at most 3% of itself. Thicker grains weren't tested with a guest. Without one, grains about 1.7 times as thick changed the resistance by 7% in MoSi2, by 4% in Cu and by under 2% in seven other conductors. On 15 ordered grain boundaries in 11 conductors, 25 Å of each crystal in the slab changed the resistance by at most 0.5%. As a second code, SIESTA with TBtrans repeated 21 of our smaller general boundaries and faults in PBEsol, on the same structures and by the same formula. Of those, 9 had guests, and all were drawn at random. Our DFT code's whole resistance differed from SIESTA's by a median 0.9%, and by at most 19%.", "lab_check": "We found no usable measurement of what a known amount of an impurity adds to a boundary's resistance. On elemental metals' clean boundaries this method missed its lab check, as in earlier studies, since real polycrystals resisted up to several times as much. These energies haven't been compared with measurements.", "geometry": {"chosen": "At random, from the boundaries with unlike planes on the two sides that fit a small periodic cell, are turned by over 15° and lie over 10° from a symmetric one, leaving out those near Σ3 to Σ11. It stands for a general boundary, but isn't a draw from a real film's.", "lower grain": {"plane": "(3 -4 0)", "along_x": "[0 0 -1]"}, "upper grain": {"plane": "(2 -11 10)", "along_x": "[-1 -2 -2]"}, "disorientation_deg": 52.2, "that_smallest_equivalent_rotation's_axis_from_the_boundary's_normal_deg": 90, "sigma": 75, "largest_strain_of_either_grain_in_the_plane_percent": 0.0, "r²SCAN_lattice_constants_A": [2.864, 2.864, 2.864]}, "doubts": ["The added resistance includes any change of the host's own form, which wasn't told apart from the guests' effect.", "Some of these results are doubtful; see the notes after them."], "guests_per_nm2": 3.25, "Ni_atoms_beyond_the_formula's_per_nm2": 6.5, "segregation_energy_eV": {"r²SCAN": -0.69, "PBEsol": -0.68, "RPBE": -0.61}, "resistance": {"r²SCAN": {"specific_resistance_fOhm_m2": 0.75, "conductance_per_fOhm_m2": 0.5812, "perfect_crystal's_ballistic_conductance_per_fOhm_m2": {"lower grain": 1.03, "upper grain": 1.04}, "percent_of_channels_reflected": {"lower grain": 43.3, "upper grain": 43.9}, "percent_that_must_reflect_for_want_of_a_channel_at_the_same_wavevector_of_this_cell": {"lower grain": 4.0, "upper grain": 4.0}, "change_in_the_resistance_on_every_other_k_point_percent": 1.2}, "PBEsol": {"specific_resistance_fOhm_m2": 0.714, "conductance_per_fOhm_m2": 0.5947, "perfect_crystal's_ballistic_conductance_per_fOhm_m2": {"lower grain": 1.03, "upper grain": 1.04}, "percent_of_channels_reflected": {"lower grain": 42.3, "upper grain": 42.7}, "percent_that_must_reflect_for_want_of_a_channel_at_the_same_wavevector_of_this_cell": {"lower grain": 3.0, "upper grain": 4.0}, "change_in_the_resistance_on_every_other_k_point_percent": 1.3}, "LAK": {"specific_resistance_fOhm_m2": 0.812, "conductance_per_fOhm_m2": 0.5607, "perfect_crystal's_ballistic_conductance_per_fOhm_m2": {"lower grain": 1.02, "upper grain": 1.04}, "percent_of_channels_reflected": {"lower grain": 45.2, "upper grain": 45.8}, "percent_that_must_reflect_for_want_of_a_channel_at_the_same_wavevector_of_this_cell": {"lower grain": 4.0, "upper grain": 5.0}, "change_in_the_resistance_on_every_other_k_point_percent": 1.3}}, "its_range_across_methods_as_percent_of_their_mean": 12.9, "resistivity_that_one_such_boundary_across_a_line_every_10_nm_would_add_uOhm_cm": {"r²SCAN": 7.5, "PBEsol": 7.14, "LAK": 8.12}, "the_clean_boundary": {"r²SCAN_energy_J_m2": 1.31, "specific_resistance_fOhm_m2": {"r²SCAN": 0.72, "PBEsol": 0.686, "LAK": 0.775}}, "added_resistance": {"fOhm_m2": {"r²SCAN": 0.03, "PBEsol": 0.028, "LAK": 0.037}, "as_percent_of_the_clean": {"r²SCAN": 4.2, "PBEsol": 4.1, "LAK": 4.8}, "agreement": "Every method has the resistance rise.", "fOhm_m2_on_every_other_k_point": {"r²SCAN": 0.036, "PBEsol": 0.035, "LAK": 0.042}}, "the_boundary": {"about": "In r²SCAN, against the perfect crystal with as many atoms, so that the excess volume and the changes in pairs include the change of composition. An atom is disturbed if its dozen or so nearest neighbours lie, as a root mean square, over 0.25 Å from their places on either side, where one of the wrong element counts as missing. A guest's neighbours reach to 1.25 times its shortest bond to another element, allowing for the atoms' sizes.", "the_guest_in_the_bulk": {"sort": "in an atom's place", "neighbours_A": [["Ni", 2.5], ["Ni", 2.5], ["Ni", 2.5], ["Ni", 2.5], ["Ni", 2.5], ["Ni", 2.5], ["Ni", 2.5], ["Ni", 2.5], ["Al", 2.8], ["Al", 2.8], ["Al", 2.8], ["Al", 2.8], ["Al", 2.8], ["Al", 2.8]], "Voronoi_volume_A3": 11.7, "Bader_charge_e": -0.22}, "host's_atoms_gained_by_each_repeat": -2, "with_the_guests": {"repeat's_area_A2": 123.0, "excess_volume_A3_per_A2": 0.14, "disturbed_atoms_per_nm2": 54.5, "thickness_of_their_layer_A": 8.0, "change_in_pairs_within_2.67_A_per_nm2": {"Al–Al": 1.6, "Al–Ni": -37.4, "Ni–Ni": 40.6}, "shortest_distances_A": {"Al–Al": {"here": 2.64, "in_the_bulk": 2.86}, "Al–Ni": {"here": 2.26, "in_the_bulk": 2.48}, "Ni–Ni": {"here": 2.38, "in_the_bulk": 2.86}}, "roomiest_hole's_distance_to_its_atoms_A": {"here": 1.99, "in_the_bulk": 1.6}}, "clean": {"repeat's_area_A2": 123.0, "excess_volume_A3_per_A2": 0.28, "disturbed_atoms_per_nm2": 44.7, "thickness_of_their_layer_A": 6.8, "change_in_pairs_within_2.67_A_per_nm2": {"Al–Al": 7.3, "Al–Ni": -33.3, "Ni–Ni": 17.1}, "shortest_distances_A": {"Al–Al": {"here": 2.61, "in_the_bulk": 2.86}, "Al–Ni": {"here": 2.27, "in_the_bulk": 2.48}, "Ni–Ni": {"here": 2.38, "in_the_bulk": 2.86}}, "roomiest_hole's_distance_to_its_atoms_A": {"here": 2.07, "in_the_bulk": 1.6}}}, "structure": {"repeat_in_the_plane_A": [[8.5913, 0.0, 0.0], [-2.8638, 14.3188, 0.0]], "lower_crystal": {"fills_the_heights_below_A": -0.143, "vectors_A": [[-2.8638, 0.0, 0.0], [0.0, -14.3188, 0.0], [0.0, -4.0093, 0.5728]], "atoms_A": [["Ni", 4.296, -2.005, 0.286], ["Al", 2.864, 0.0, 0.0]]}, "atoms_between_A": [["Al", 2.871, 0.004, -0.002], ["Al", 0.0, 0.0, 0.0], ["Al", 5.72, -0.004, 0.002], ["Ni", 1.434, 12.313, 0.229], ["Ni", -1.417, 12.315, 0.255], ["Ni", 4.286, 12.314, 0.271], ["Al", 2.852, 10.315, 0.674], ["Al", 0.017, 10.321, 0.688], ["Al", 5.723, 10.322, 0.694], ["Ni", 1.399, 8.304, 0.94], ["Ni", 4.316, 8.323, 0.97], ["Ni", -1.444, 8.328, 0.991], ["Al", -0.026, 6.282, 1.05], ["Al", 5.722, 6.296, 1.08], ["Al", 2.859, 6.298, 1.085], ["Ni", 7.131, 4.279, 1.274], ["Ni", 1.442, 4.285, 1.301], ["Ni", 4.296, 4.295, 1.344], ["Al", 0.007, 2.284, 1.714], ["Al", 2.879, 2.301, 1.746], ["Al", 5.732, 2.294, 1.76], ["Ni", 1.464, 0.306, 1.997], ["Ni", 7.162, 0.29, 2.018], ["Ni", 4.328, 0.287, 2.019], ["Al", 0.023, 12.599, 2.24], ["Al", 5.769, 12.596, 2.251], ["Al", 2.882, 12.581, 2.274], ["Ni", -1.427, 10.609, 2.73], ["Ni", 4.274, 10.579, 2.748], ["Ni", 1.437, 10.6, 2.756], ["Al", 2.803, 8.598, 2.884], ["Al", -0.034, 8.615, 2.977], ["Ni", 7.151, 6.541, 3.031], ["Ni", 1.345, 6.564, 3.049], ["Al", 5.75, 8.572, 3.056], ["Ni", 4.278, 6.598, 3.106], ["Al", -0.046, 4.525, 3.23], ["Al", 2.862, 4.559, 3.328], ["Al", 5.687, 4.604, 3.34], ["Ni", 7.171, 2.54, 3.783], ["Ni", 1.434, 2.567, 3.79], ["Ni", 4.361, 2.611, 3.842], ["Al", 0.037, 0.581, 3.996], ["Al", 2.954, 0.624, 4.0], ["Al", 5.785, 0.511, 4.084], ["Ni", 1.415, 12.863, 4.16], ["Ni", 4.429, 12.859, 4.163], ["Ni", -1.336, 12.934, 4.208], ["Al", 5.701, 10.834, 4.733], ["Al", -0.015, 10.977, 4.778], ["Ni", 4.11, 8.824, 4.861], ["Al", 2.823, 10.926, 4.91], ["Ni", 1.377, 8.905, 4.958], ["Al", 2.713, 6.858, 5.0], ["Ni", -1.351, 9.048, 5.104], ["Ni", 1.315, 4.841, 5.113], ["Ni", 5.788, 7.006, 5.117], ["Al", -0.178, 6.878, 5.126], ["Ni", 7.137, 4.83, 5.13], ["Ni", 4.234, 4.914, 5.326], ["Al", 2.877, 2.827, 5.875], ["Al", 5.886, 2.977, 5.897], ["Al", 0.028, 2.923, 5.918], ["Ni", 1.499, 0.803, 5.931], ["Ni", 7.301, 0.83, 6.033], ["Ni", 4.518, 1.075, 6.047], ["Ni", 2.985, 13.087, 6.055], ["Al", 5.845, 13.065, 6.128], ["Al", 0.323, 13.358, 6.214], ["Ni", 3.93, 7.041, 6.924], ["Al", 5.292, 8.978, 6.933], ["Ni", 1.298, 7.302, 7.024], ["Ni", -1.763, 10.849, 7.034], ["Al", 5.839, 5.657, 7.053], ["Ni", 2.791, 9.341, 7.084], ["Ni", -0.196, 5.311, 7.09], ["Al", 2.414, 5.139, 7.107], ["Al", 0.305, 9.582, 7.137], ["Ni", -1.258, 7.721, 7.207], ["Al", 3.876, 11.408, 7.515], ["Ni", 1.378, 11.753, 7.581], ["Ni", -1.18, 12.982, 7.955], ["Al", 2.511, 14.209, 7.987], ["Ni", 4.77, 13.573, 8.052], ["Ni", 3.057, 0.742, 8.073], ["Al", 0.653, 1.07, 8.141], ["Ni", 6.891, 1.85, 8.253], ["Al", 4.555, 2.633, 8.309], ["Ni", 2.199, 3.148, 8.508], ["Al", -0.104, 3.678, 8.719], ["Ni", 3.921, 5.161, 8.831], ["Ni", 6.229, 4.304, 8.87], ["Al", 2.883, 7.629, 9.001], ["Ni", 5.353, 7.189, 9.006], ["Ni", 1.337, 5.72, 9.083], ["Al", -0.97, 6.341, 9.098], ["Al", 6.748, 9.124, 9.195], ["Ni", 0.478, 8.291, 9.235], ["Ni", 4.339, 9.714, 9.277], ["Ni", -0.389, 10.989, 9.322], ["Al", 1.956, 10.298, 9.371], ["Al", 5.767, 11.816, 9.474], ["Al", 0.721, 13.135, 9.681], ["Ni", 3.168, 12.455, 9.727], ["Ni", -1.619, 13.946, 10.087], ["Al", 7.458, 0.195, 10.15], ["Ni", 5.051, 0.822, 10.163], ["Al", 2.754, 1.521, 10.31], ["Ni", 0.417, 2.13, 10.461], ["Al", 6.593, 2.727, 10.561], ["Ni", 4.244, 3.482, 10.617], ["Al", 1.886, 4.134, 10.722], ["Al", 5.618, 5.512, 10.847], ["Ni", -0.548, 4.738, 10.884], ["Ni", 3.237, 6.162, 10.994], ["Al", 0.862, 6.814, 11.142], ["Ni", 7.058, 7.531, 11.147], ["Al", 4.698, 8.177, 11.179], ["Ni", 2.326, 8.785, 11.24], ["Al", -0.059, 9.515, 11.321], ["Ni", 6.123, 10.211, 11.358], ["Al", 3.751, 10.821, 11.499], ["Ni", 1.366, 11.513, 11.531], ["Al", -1.019, 12.154, 11.669], ["Ni", 5.186, 12.798, 11.827], ["Al", 2.772, 13.481, 11.946], ["Ni", 0.402, 14.143, 12.033], ["Al", 0.882, 0.497, 12.245], ["Ni", 7.089, 1.136, 12.342], ["Al", 4.702, 1.832, 12.39], ["Ni", 2.332, 2.51, 12.515], ["Al", -0.066, 3.143, 12.63], ["Ni", 6.139, 3.866, 12.673], ["Al", 3.746, 4.538, 12.783], ["Ni", 1.328, 5.167, 12.897], ["Al", -1.058, 5.895, 12.962], ["Ni", 5.149, 6.584, 13.019], ["Al", 2.756, 7.227, 13.136], ["Ni", 0.341, 7.943, 13.221], ["Al", 6.565, 8.61, 13.287], ["Ni", 4.171, 9.245, 13.397], ["Al", 1.811, 9.902, 13.451], ["Ni", -0.559, 10.584, 13.535], ["Al", 5.649, 11.214, 13.662], ["Ni", 3.269, 11.856, 13.766], ["Al", 0.9, 12.527, 13.852], ["Ni", -1.458, 13.165, 13.974], ["Al", 4.726, 13.816, 14.092], ["Ni", 5.205, 0.181, 14.176], ["Al", 2.823, 0.858, 14.282], ["Ni", 0.433, 1.508, 14.403], ["Al", 6.622, 2.206, 14.48], ["Ni", 4.24, 2.888, 14.555], ["Al", 1.845, 3.551, 14.677], ["Ni", -0.555, 4.244, 14.747]], "upper_crystal": {"fills_the_heights_above_A": 14.794, "vectors_A": [[-8.5913, 0.0, 0.0], [2.8638, -14.3188, 0.0], [3.8184, 1.3364, 0.1909]], "atoms_A": [["Ni", -0.555, 4.244, 14.747], ["Al", -2.942, 4.913, 14.842]]}}, "notes_on_the_results": {"doubts": ["Atoms in the middle between the two boundaries lie up to 0.2 Å from the crystal's sites, so the junction is strained where it meets the perfect crystals, and a longer cell may give other values.", "In r²SCAN, PBEsol and LAK: a crystal's potential in the slab strays from its bulk's by over 0.15 eV somewhere, so the slab may be too short."]}, "run_times": ["search for the boundary's low forms, on the learned potentials NEP89, PET-MAD-XS and PET-MAD, 5 runs: 7,904 to 7,975 s each on 32 vCPUs (AMD EPYC, Intel Xeon).", "anneals by molecular dynamics, and relaxations with a learned potential, and not DFT, 3 runs (306 to 314 atoms): 387 to 455 s each on one shared H100.", "r²SCAN relaxation of a form of the boundary, in our DFT code, 18 runs (306 to 314 atoms): 13 to 16 s each on one H100.", "r²SCAN relaxation of the guest in the perfect crystal, in our DFT code (144 atoms): 11 s on one H200.", "r²SCAN single point of the perfect supercell, in our DFT code, 2 runs (144 atoms): 7 to 46 s each on one H200.", "r²SCAN single point of the guest in the perfect crystal, in our DFT code (144 atoms): 65 s on one H200.", "PBEsol relaxation of the bulk, in our DFT code (2 atoms): 6 s on 16 vCPUs (AMD EPYC).", "PBEsol single point of the guest in the perfect crystal, in our DFT code (144 atoms): 34 s on one H200.", "PBEsol single point of the perfect supercell, in our DFT code (144 atoms): 32 s on one H200.", "RPBE relaxation of the bulk, in our DFT code (2 atoms): 6 s on 16 vCPUs (AMD EPYC).", "RPBE single point of the guest in the perfect crystal, in our DFT code (144 atoms): 36 s on one H200.", "RPBE single point of the perfect supercell, in our DFT code (144 atoms): 28 s on one H100.", "r²SCAN single point of the bicrystal with its guests, in our DFT code (306 atoms): 77 s on one H100.", "r²SCAN single points of the grains' perfect crystals, in our DFT code (2 atoms): 12 s on one H200.", "PBEsol single point of the bicrystal with its guests, in our DFT code (306 atoms): 31 s on one H100.", "PBEsol single points of the grains' perfect crystals, in our DFT code (2 atoms): 15 s on one H100.", "RPBE single point of the bicrystal with its guests, in our DFT code (306 atoms): 31 s on one H100.", "RPBE single points of the grains' perfect crystals, in our DFT code (2 atoms): 15 s on one H200.", "r²SCAN single point of the bicrystal, in our DFT code (310 atoms): 66 s on one H200.", "PBEsol single point of the bicrystal, in our DFT code (310 atoms): 28 s on one H200.", "RPBE single point of the bicrystal, in our DFT code (310 atoms): 32 s on one H200.", "r²SCAN transmission in our DFT code (468 atoms): 291 s on one H100.", "PBEsol transmission in our DFT code (468 atoms): 234 s on one H100.", "LAK transmission in our DFT code (468 atoms): 705 s on one H100.", "r²SCAN transmission in our DFT code (470 atoms): 300 s on one H200.", "PBEsol transmission in our DFT code (470 atoms): 233 s on one H200.", "LAK transmission in our DFT code (470 atoms): 361 s on one H200."]}